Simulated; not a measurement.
{"formula": "CrCoIr3", "space_group": "P-1", "property": "magnetic ground state among collinear orders", "method": {"name": "r²SCAN", "program": "dft", "known_error": "On metals of V to Ni other than oxides and halides in our tests, it told rightly whether a magnet has a net moment or is an antiferromagnet in 82 of 96, made strong magnets' net moments 14% too large on average, and gave moments to 13 of 22 that have no magnetic order. Its competing phases and elements may have used any of our builds. Put on one zero, their energies agreed within 0.13 meV per atom in nine of ten, but about one magnetic run in fifty ended in another state."}, "notes": ["The moments are spins alone, and a site's is that within a sphere whose radius is about 0.4 of its atom's shortest bond.", "A label such as Ir1 counts that element's sites, in the structure's order.", "The values with spin–orbit coupling rest on a further run, with no atom moved and the spins started along c. All the others leave it out.", "r²SCAN puts the magnetic metals Cr, Fe and Co too low in energy beside many of their compounds, so one that has been made can seem unstable, most of all where that element is among its competing phases.", "Plain r²SCAN's moments in the antiferromagnetic metals that we tested were about right where the measured ones are large, but 1 to 2 μB too high where those are about 2 μB or less. Plain r²SCAN also gives moments, small or large, to many metals that have no magnetic order."], "caution": "Some of these results are doubtful; see the notes after them.", "structure": {"cell": {"a": 4.62, "b": 5.05, "c": 6.303, "alpha": 103.49, "beta": 110.87, "gamma": 90.62}, "sites": [["Cr", "2i", 0.1884, 0.4508, 0.2053], ["Co", "2i", 0.3818, 0.8563, 0.5964], ["Ir", "2i", 0.0191, 0.957, 0.2034], ["Ir", "2i", 0.2215, 0.3538, 0.5997], ["Ir", "2i", 0.4162, 0.7462, 1.0013]], "relaxed_in": "r²SCAN", "starting_structure": "a calculated one from the Alexandria database"}, "values": {"magnetic_order": "antiferromagnetic", "kind_of_order_is_decided_in_this_method": true, "net_moment_μB_per_formula_unit": 0.0, "site_moments_μB": {"Cr": [2.26, -2.26], "Co": [1.89, -1.89], "Ir1": [0.06, -0.06], "Ir2": [0.11, -0.11]}, "with_spin_orbit": {"sizes_of_spin_moments_μB": {"Cr": 2.26, "Co": 1.87}}, "without_it_on_the_same_k_points": {"sizes_of_spin_moments_μB": {"Cr": 2.27, "Co": 1.89}}, "list_of_orders": [{"order": "the ground state's order (spins opposed in none of the Co–Co pairs at 2.54 Å, none of the Co–Cr pairs at 2.63 Å, all at 2.68 Å, all of the Cr–Cr pairs at 2.78 Å and none of the Co–Co pairs at 3.75 Å)", "energy_meV_per_magnetic_atom": -90}, {"order": "spins opposed in none of the Co–Co pairs at 2.54 Å, all of the Co–Cr pairs at 2.63 Å, all at 2.68 Å, all of the Cr–Cr pairs at 2.78 Å and none of the Co–Co pairs at 3.75 Å", "energy_meV_per_magnetic_atom": -78}, {"order": "spins opposed in none of the Co–Co pairs at 2.54 Å, half of the Co–Cr pairs at 2.63 Å, half at 2.68 Å, all of the Cr–Cr pairs at 2.78 Å and none of the Co–Co pairs at 3.75 Å", "energy_meV_per_magnetic_atom": -49}, {"order": "Co opposed to Cr (spins opposed in none of the Co–Co pairs at 2.54 Å, all of the Co–Cr pairs at 2.63 Å, all at 2.68 Å, none of the Cr–Cr pairs at 2.78 Å and none of the Co–Co pairs at 3.75 Å)", "energy_meV_per_magnetic_atom": -45}, {"order": "spins opposed in all of the Co–Co pairs at 2.54 Å, all of the Co–Cr pairs at 2.63 Å, all at 2.68 Å, all of the Cr–Cr pairs at 2.78 Å and none of the Co–Co pairs at 3.75 Å", "energy_meV_per_magnetic_atom": -45}, {"order": "parallel spins", "energy_meV_per_magnetic_atom": 0}]}, "ground_state": {"method": "r²SCAN", "program": "dft", "energy_above_hull_meV_per_atom": 122}, "notes_on_the_results": {"notes": ["By their coarse meshes of k-points, the list's energies can be several meV off.", "Spins are parallel out to 2.55 Å, and opposed in half of the Co–Cr pairs at 2.67 Å and in all of the Cr–Cr pairs at 2.72 Å.", "This is the lowest state found from 40 collinear starts. The list's distances and energies, per Cr or Co atom, are from rougher runs with fewer k-points, on the structure relaxed from parallel spins. With the two compared states relaxed and with the full k-points, this state lies 96 meV per Cr or Co atom below parallel spins. The list leaves out further states, from −49 up."]}}